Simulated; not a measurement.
{"formula": "Sr5CaAl2O8F2", "space_group": "Fmm2", "property": "Pockels effect", "method": {"name": "r²SCAN perturbation theory for χ⁽²⁾, the Raman tensors, the Born charges and the vibrations at Γ, in a clamped cell at 0 K and at low optical frequency", "program": "The DFT code, with our own scripts for combining those by Veithen, Gonze and Ghosez's formula", "known_error": "In our tests on ten bulk crystals with gaps over 1.5 eV in r²SCAN, a main entry was typically 16% from the measured one and 0.6 to 1.3 times it, but three or four times off against films of AlN and GaN, and other entries were rougher."}, "notes": ["r is in Voigt's notation, with x, y and z along a, b and c. Symmetry gives the entries that aren't listed, and all change sign in the inverted crystal.", "Each largest value is over all polarisations of the light and directions of the field. The field's sense, which isn't given, is the one that makes r positive, and its parts' signs follow that.", "A field E changes the refractive index n by −n³rE/2.", "The remaining notes are on the crystal's structure and ground state.", "The gap in r²SCAN is typically 20 to 30% too narrow, by our tests."], "structure": {"cell": {"a": 9.514, "b": 11.077, "c": 9.41}, "sites": [["Sr", "4a", 0, 0, 0], ["Sr", "8b", 0.25, 0.25, 0.0903], ["Sr", "8d", 0.1678, 0, 0.3359], ["Ca", "4a", 0, 0, 0.6623], ["Al", "8c", 0, 0.2497, 0.3366], ["O", "8c", 0, 0.1471, 0.4831], ["O", "8c", 0, 0.1466, 0.1934], ["O", "16e", 0.1418, 0.1473, 0.8327], ["F", "8d", 0.2441, 0, 0.5872]], "relaxed_in": "r²SCAN", "starting_structure": "a calculated one from the Materials Project"}, "values": {"largest_r_pm_per_V": 0.72, "largest_n3r_pm_per_V": 4.09, "largest_n3r_over_the_permittivity_along_the_field_pm_per_V": 0.25, "of_the_largest_r": {"light_polarised": "at θ = 46° from z and φ = 90° from x", "field": "at θ = 80° from z and φ = 90° from x", "electrons_part_pm_per_V": 0.03, "ions_part_pm_per_V": 0.68, "clamped_permittivity_along_the_field": 16.2, "vibrations_that_give_most": [{"frequency_cm-1": 115, "part_pm_per_V": 0.4, "kinetic_energy": "62% on Sr, 25% on F and 10% on O"}, {"frequency_cm-1": 239, "part_pm_per_V": -0.29, "kinetic_energy": "53% on O and 32% on Sr"}, {"frequency_cm-1": 178, "part_pm_per_V": 0.28, "kinetic_energy": "57% on O and 35% on Sr"}]}, "r_pm_per_V": {"r42": 0.71, "r23": 0.29, "r51": 0.15, "r33": -0.07, "r13": 0.04}, "electrons_parts_pm_per_V": {"r42": 0.03, "r23": 0.03, "r51": 0.0, "r33": -0.05, "r13": 0.0}, "ions_parts_pm_per_V": {"r42": 0.67, "r23": 0.26, "r51": 0.15, "r33": -0.02, "r13": 0.04}, "refractive_indices_for_light_polarised": {"along a": 1.791, "along b": 1.785, "along c": 1.791}}, "ground_state": {"method": "r²SCAN", "program": "dft", "energy_above_hull_meV_per_atom": 9, "magnetic_order": "none"}, "notes_on_the_results": {"notes": ["The electrons' response keeps r²SCAN's own gap, which is about 5.2 eV on its k-mesh, though a mesh can miss the band edges. The cell is clamped, as above its acoustic resonances, so the part that a piezoelectric strain adds is left out.", "The product n³r is largest for about the same light and field as r.", "The ratio of n³r to the clamped permittivity along the field is largest for about the same light and field as r."]}, "run_times": {"this_property": ["r²SCAN DFPT Raman tensors and χ⁽²⁾ with their ground state (18 atoms, 3×3×3 k-mesh, further k-points of its own for the field's response): 41 s on 16 vCPUs (AMD EPYC).", "r²SCAN DFPT Γ-point phonons, permittivity and Born charges with their ground state (18 atoms, 36 k-points, further k-points of its own for the field's response): 35 s on 16 vCPUs (AMD EPYC).", "Together these used 20 vCPU-minutes."]}}